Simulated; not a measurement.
{"formula": "HfCuAu2", "space_group": "Pmmn", "property": "electric field gradients and quadrupole couplings", "method": {"name": "r²SCAN", "program": "dft", "known_error": "These runs use's own PAW data, which differ from the ground state's."}, "notes": ["The gradients are for atoms at rest. Vzz is the tensor's principal value of largest size. A coupling is the size of eQVzz/h, for the isotope's tabulated quadrupole moment Q (Stone, IAEA, INDC(NDS)-0833, 2021).", "Spin–orbit coupling is left out, which can move the gradients at and beside Hf and Au. In our tests it moved some heavy elements' by next to nothing, and Bi's in Bi₂Se₃ by over half."], "caution": "Some of these results are doubtful; see the notes after them.", "structure": {"origin_choice": 2, "cell": {"a": 4.698, "b": 6.001, "c": 4.753}, "sites": [["Hf", "2a", 0.25, 0.25, 0.1632], ["Cu", "2b", 0.25, 0.75, 0.1772], ["Au", "4e", 0.25, 0.5065, 0.6777]], "relaxed_in": "r²SCAN", "starting_structure": "a calculated one from the Open Quantum Materials Database"}, "values": {"sites": {"Hf": {"Vzz_1e21_V_per_m2": 3.26, "asymmetry": 0.21, "isotope": "177Hf", "quadrupole_coupling_size_MHz": 265, "highest_NQR_line_MHz": 56.6}, "Cu": {"Vzz_1e21_V_per_m2": 1.43, "asymmetry": 0.85, "isotope": "63Cu", "quadrupole_coupling_size_MHz": 7.63, "highest_NQR_line_MHz": 4.25}, "Au": {"Vzz_1e21_V_per_m2": 9.33, "asymmetry": 0.16, "Vzz_axis": "at 33° to its shortest bond (to Hf)", "isotope": "197Au", "quadrupole_coupling_size_MHz": 123, "highest_NQR_line_MHz": 61.9}}}, "ground_state": {"method": "r²SCAN", "program": "dft", "energy_above_hull_meV_per_atom": 42, "magnetic_order": "none"}, "notes_on_the_results": {"notes": ["By Löwdin's projections in the DFT code, Au's d orbitals hold 9.57 electrons, and dxy + dx²−y² − (dxz + dyz)/2 − dz² is −0.02, with z along the axis of Vzz. These counts move charge from anions to cations, so they compare only between sites with like neighbours, and to about 0.03 electron. A positive imbalance makes Vzz more positive, but uneven p orbitals, which aren't counted, often outweigh it.", "The gradient at Au is less sure than the known error says. Those of linear gold(I) were 11 to 38% too small, and those of square-planar gold(III) up to 1.9 mm/s off, most of all where the measured one is near zero.", "At Hf and Cu, a coarser mesh of k-points may change the gradient by up to a quarter, or by 0.04 × 10²¹ V/m² where it is small.", "Where the asymmetry is near 1, Vzz's sign and axis say little."]}, "run_times": {"this_property": ["r²SCAN single point with electric field gradients (8 atoms, 2,880 k-points): 1.7 min on 4 vCPUs (Intel Xeon).", "r²SCAN single point with electric field gradients on a coarser k-mesh as a check (8 atoms, 1,400 k-points): 2.0 min on 4 vCPUs (Intel Xeon).", "r²SCAN single point (8 atoms, 640 k-points): 54 s on 4 vCPUs (AMD EPYC).", "Together these used 19 vCPU-minutes."]}}